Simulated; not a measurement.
{"film": "amorphous Ga–Zn oxide (Ga:Zn = 1:1)", "defect": "one added F", "series": "Added F atoms in amorphous Ga–Zn oxide (Ga:Zn = 1:1), from site to site", "method": "Plane-wave PAW DFT in our DFT code, at the one k-point (¼, ¼, ¼) and at the film's own fixed lattice. r²SCAN found the structures, with the middle of a smooth cutoff at 330 eV in the searches and then at 540 eV. HSE06, DD-PBE0 and HISS are single points at those structures, at 510 eV. DD-PBE0 has 1/ε∞ = 0.306 of exact exchange, by the film's calculated ε∞, and HISS is a double range-separated hybrid. An even number of electrons was relaxed without spin, and then tested for a lower magnetic state in r²SCAN, but not in the hybrids. \"HSE06, relaxed\" is no single point, but has each structure converged again in HSE06. At each charge DFT relaxed starting structures about the site. Where a first round of those gave a form of the wanted sort, with an even number of electrons, a learned potential proposed more. The lowest form of that sort was taken, which needn't be the lowest in the cell. Where hops were searched, it then settled, step by step, into any lower minimum that it reaches with its charge kept, either over less than 0.2 eV or, if that minimum is no hop away, by a way no higher than its lowest hop. The film wasn't annealed about it. Only the ion F⁻ was searched, between the film's atoms or in the place of an O that it pushes out. The first starts lay within about 3.5 Å of the chosen O, and were followed wherever they relaxed to. A formation energy has the Fermi level at the same method's conduction edge, counts F from ½F₂ at rest, and has Kumagai and Oba's correction for a charge's images. The edges are from a 2×2×2 mesh through Γ. Electrons that spread over more than a quarter of the atoms are the band's, and give no value. Atoms' charges and spins, lengths and harmonic wavenumbers are r²SCAN's, the last with all but the defect's own atoms held. A free energy adds the ideal gases, those atoms' modes and an O₂'s spin states, less the chosen O's three modes for each O of the film that those atoms include or replace, and no other change in the film's vibrations or edges. To see whether the glass itself had relaxed, each of r²SCAN's forms was undone and relaxed, which can miss a gain. A form one hop away wasn't, and may include one. It's the end of a hop that was recorded, and others may end lower. In, Ga and Zn count as bonded to O, F or N within 2.65, 2.35 and 2.5 Å, and to Cl within 0.35 more. Two anions are bonded within 2.1 Å, or 2.3 with Cl. A metal's count of O leaves out an added O₂. Its bond to O is broken or made if it passes that length by 0.15 Å on both sides. Coordinates are in Å from the middle of the defect's anions, or from the O that has most of a lone hole, as are a form's distances to the chosen site and to other forms. The film's change leaves out any atom that is added or taken out, with its bonds.", "film's_making": "The film is modelled by 8 cubic, periodic and stoichiometric cells of 162 atoms, with no surface and no hydrogen of their own. A learned potential cooled each from a melt, at 10 K/ps from 1,900 to 700 K, at no pressure. r²SCAN relaxed the cells to zero pressure, though a cube keeps a shear stress of about 1 GPa, and aged them: it put a vacancy (neutral, and +2) or a proton at each O, or a hydride beside each metal atom, relaxed, undid that and relaxed again, and kept any form that was over 0.04 eV lower with no O–O or metal–metal bond. A wider search can still find lower ones. A sputtered or ALD film isn't made so, and its structure may differ.", "known_errors": "At 30 sites of ten such defects in three compositions, r²SCAN's search was repeated with up to twice the starts and other random shakes. Of their 55 forms, 51 kept their energy within 0.05 eV. The other four differed by 0.3 to 0.5 eV (20 to 35% of r²SCAN's mean gap), two each way, so a search can miss a lower form. In cells four times as large, relaxed again in r²SCAN at the lower cutoff and with no new search, 55 formation energies moved by 0.13 eV, and 39 levels by 0.12 (root mean squares; both about 9% of that gap). Those of charged added O, of two holes and of two trapped electrons moved by up to 0.5. At the same structures, 16 r²SCAN levels differed in VASP by 0.04 eV, and 47 formation energies by 0.08 (root mean squares; 3 and 6% of that gap).", "lab_check": "No energy or level of this defect in an amorphous film was compared with a measurement, so those and their trends with composition are unchecked. In crystals, the enthalpies of making ZnF₂ and GaF₃ from their metals' oxides and F₂, with O₂ given off, were compared with measured ones, at 298 K and with r²SCAN's harmonic modes. HSE06's were 2.5% off (0.05 eV for each F; a root mean square), within our bar of 0.2 eV, r²SCAN's and DD-PBE0's 3%, and HISS's 6%. HSE06's gap of amorphous InGaZnO₄ is 21% under measured ones, and DD-PBE0's and HISS's are 8 to 9% over.", "cell": {"atoms": "Ga36 Zn36 O90", "side_Å": 12.71, "film's_density_g/cm³": 5.17}, "site": "cell 3, site 89, an O that was chosen at random, apart from its cell's others", "cell's_gap_eV": {"r²SCAN": 1.62, "HSE06": 2.84, "DD-PBE0": 4.11, "HISS": 3.76, "HSE06, relaxed": 2.87}, "calculated_static_permittivity_in_the_correction": 10.8, "charges": [{"charge": "−1", "starting_structures": "54", "it_is": "a fluoride ion", "its_anions": [{"atom": "F", "its_metals_(and_how_many_O_each_has)": "Ga at 1.87 Å (4 O), Zn at 2.15 Å (3 O)", "Bader_charge_e": -0.79}], "from_the_chosen_site_Å": 4.95, "film's_change": {"furthest_move": "O by 2.09 Å", "move_over_0.5_Å": "2 O, 2 Zn and 1 Ga", "bonds_broken": "1 Ga–O and 1 Zn–O", "bonds_made": "5 Zn–O"}, "atoms_within_3.5_Å_xyz": "F 0.00 0.00 0.00; Ga -0.09 1.55 1.04; Zn 1.82 -0.98 0.58; Zn -0.12 1.07 -2.37; O 0.71 -0.82 -2.44; Ga -0.11 -2.26 -1.48; O 1.70 1.81 1.16; O -0.38 0.55 2.68; O 0.95 -2.61 -0.04; O -0.33 2.59 -1.02; O -1.92 -2.00 -1.52; O -3.13 -0.40 0.68; Zn -2.23 -0.31 2.34; O -1.52 2.66 1.21; O 3.23 -0.68 -0.66; O 2.05 -1.01 2.50; O 1.91 1.79 -2.24; O -1.38 -2.07 2.42", "its_own_atoms'_wavenumbers_cm⁻¹": [460, 229, 200], "formation_energy_eV": {"r²SCAN": -3.94, "HSE06": -4.02, "DD-PBE0": -4.64, "HISS": -4.64, "HSE06, relaxed": -4.04}, "of_which_the_images'_correction_in_r²SCAN_eV": 0.09, "to_add_for_a_free_energy_eV": {"against": "1 bar of F₂", "100 °C": 0.33}}], "note_on_the_runs": "A run of rough relaxations has up to four, with the time of all and the steps of the longest.", "run_times": ["rough r²SCAN relaxations of a search, in our DFT code, 17 runs (162 to 163 atoms): 99 to 1,632 s each on 4 vCPUs (AMD EPYC, Intel Xeon).", "relaxations with a learned potential, and not DFT (163 atoms): 6 s on one shared H100.", "r²SCAN relaxation and single point, in our DFT code, 2 runs (162 to 163 atoms): 185 to 425 s each on 8 vCPUs (AMD EPYC, Intel Xeon).", "single points in HSE06, DD-PBE0, HISS, with the search for lower states, in our DFT code, 2 runs (162 to 163 atoms): 38 to 46 s each on one H100.", "HSE06 relaxation and single point, in our DFT code, 2 runs (162 to 163 atoms): 20 to 33 s each on one H100.", "r²SCAN force constants by finite differences, in our DFT code, 2 runs (162 to 163 atoms): 164 to 548 s each on 8 vCPUs (AMD EPYC, Intel Xeon).", "the molecule F₂ in each method, with its modes, in our DFT code (2 atoms): 326 s on 8 vCPUs (Intel Xeon).", "single points in r²SCAN, HSE06, DD-PBE0, HISS, with the search for lower states, in our DFT code (162 atoms): 125 s on one H100.", "single points in HSE06, with the search for lower states, in our DFT code (162 atoms): 37 s on one H100."]}